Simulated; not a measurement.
{"material": "amorphous SiO₂/largely crystalline HfO₂ with an oxide layer of 50% Ge and 50% La, at 3.6×10¹⁴ cations/cm²", "family": "thinner and thicker dipole layers between amorphous silica and largely crystalline hafnia", "design": {"dopant": "La", "codopant": "Ge", "share": 50, "cations": 4}, "added_cations_1e14_per_cm2": {"Ge": 1.81, "La": 1.81}, "method": "Learned potentials made this structure. NEP89 quenched the two films, and PET-MAD relaxed them, and then, with every mass set to 25 u, melted the middle of the stack at 5000 K, held it at 3200 K for 4.5 ps, cooled it to 1400 K in 9 ps and then to 100 K, and relaxed it. r²SCAN at 500 eV (PAW, Γ point, dipole correction) then relaxed it for up to 12 steps, towards 0.12 eV/Å. Atoms tagged 0 stayed where the potentials put them, and those tagged 2 moved as one body. The undoped stacks' and crystalline oxides' values were calculated beforehand in the DFT code, with the same PAW files. A threshold shift is the vacuum step of a blank, which is the same stack with a layer of HfO₂, less this stack's. The blank's layer has as many cations as this one. What HSE06 adds to the blank is taken from a blank with eight. No cell was tested for whether bonds still join the silica to the hafnia.", "check_against_measurements": "At this dose the method failed its check. With La, Al and Y, mean shifts from the blank were 0.165 V off, where predicting no shift gives 0.166, though the three came out in the measured order. From the stack with no layer, which wasn't the check's zero, they were 0.05 V off. The measured values were interpolated or scaled from other doses, and the other elements and quantities are unchecked at this one. No measured shift was compared for Ge. Measured with La alone, in other stacks: −55 mV for each 10¹⁴/cm² (Suarez-Segovia et al., IEEE Electron Device Letters), and −0.35 V from a cap of unknown dose (Sato et al., VLSI Symposium 2008).", "limits": "There is no silicon channel, gate metal or fixed charge, and the layer was put at the interface by hand. The potentials have no explicit long-range electrostatics. PET-MAD's energies favour large dipoles more than r²SCAN's do, so it probably exaggerates differences between layers. The slab's free faces can set its gap. The melt's height is fixed by an assumed volume for each oxide, which the added thickness mostly repeats.", "note": "This is one small glass. Its step scatters from glass to glass by 0.6 to 1.2 V, depending on the layer, so only the mean of many is a prediction. A state's shares are as the DFT code divides it among the atoms, and another division would give other shares.", "zero_of_the_shifts": "The blank only adds HfO₂ to HfO₂, which should shift nothing, yet its vacuum step lies 0.21 ± 0.05 V from that of the stack with no layer, for an unknown cause. So the zero of these shifts is unsure by about that much, and those from the blank were mostly more negative than the measured ones.", "threshold_shift_of_all_cells_V": {"mean": -0.225, "standard_error": 0.069, "cells": 127, "mean_from_the_stack_with_no_layer": -0.007}, "r2SCAN": {"vacuum_step_hafnia_less_silica_eV": -1.697, "slab_gap_eV": 4.269, "highest_filled_state_shares": {"O": 0.93, "Si": 0.01, "Hf": 0.04, "Ge": 0.0, "La": 0.02}, "lowest_empty_state_shares": {"O": 0.43, "Si": 0.0, "Hf": 0.53, "Ge": 0.03, "La": 0.01}, "threshold_shift_V": -0.095, "largest_force_left_eV_per_angstrom": 0.109, "dopants": {"Ge": {"effective_coordination_number": 4.4, "oxygen_bond_angstrom": 1.792, "share_of_its_oxygens_on_Si": 0.25, "share_of_its_oxygens_on_Hf": 0.75}, "La": {"effective_coordination_number": 3.69, "oxygen_bond_angstrom": 2.35, "share_of_its_oxygens_on_Si": 0.78, "share_of_its_oxygens_on_Hf": 0.56}}, "Si_O_Si_bridges": 40, "oxygens_on_one_Si": 16, "O_O_bonds": 0}, "structure_from_the_learned_potentials": {"cell_angstrom": [10.5, 10.5, 28.0], "elements": "O Si O O O O O O O O O O O Si Si Si O O Si Si O O O O Si Si O Si Si O Si O Si O O O O Si O Si Si O O O Si O O O O O Si O O O O O O O Si O Si O Si O O Si Si Si Si O O O O Hf O O O Hf O O O Hf O O Hf O O Hf Hf O O Hf O O O O Hf O O O O Hf Hf O Hf O Hf Hf O Hf O O O Hf O O Hf O O Hf O O O Hf Hf O Hf O O O O Hf Hf O O Hf O O O O O Hf O O O Ge O O O La La O O Ge O", "tags": "10011000111011110011001000001110011011000111110101101001111000011100110012112122211122112221111112212122222121121222112122112111221221122111222111111111111", "positions_angstrom": [[7.713, 8.833, 12.268], [8.002, 7.991, 6.103], [7.133, 3.147, 7.474], [7.898, 6.536, 9.561], [9.919, 5.099, 13.434], [8.863, 3.274, 5.566], [6.727, 7.056, 5.717], [1.797, 2.548, 8.553], [9.957, 7.377, 12.098], [5.751, 10.139, 14.39], [3.342, 7.732, 9.856], [3.029, 1.208, 6.639], [1.125, 1.272, 12.618], [5.184, 0.848, 13.443], [2.715, 3.549, 14.77], [7.744, 6.812, 15.616], [7.755, 9.486, 5.442], [6.931, 1.698, 5.218], [3.94, 4.432, 12.17], [3.528, 9.386, 12.179], [6.109, 5.636, 7.85], [7.339, 0.576, 7.578], [0.641, 0.733, 9.99], [2.779, 5.827, 8.455], [5.842, 5.8, 6.262], [6.678, 1.872, 8.345], [9.803, 2.257, 8.022], [6.895, 0.259, 6.019], [4.476, 8.839, 9.501], [8.479, 7.2, 14.187], [9.947, 6.677, 13.565], [10.271, 7.116, 8.234], [10.006, 3.238, 6.704], [3.749, 8.194, 13.211], [4.734, 3.241, 11.336], [5.298, 10.439, 6.021], [5.17, 5.829, 10.092], [6.194, 2.497, 11.373], [10.113, 4.796, 7.15], [2.876, 5.554, 6.855], [8.895, 7.682, 8.893], [6.906, 2.224, 9.923], [7.191, 3.373, 12.397], [3.699, 0.297, 13.041], [9.161, 8.698, 11.596], [2.02, 9.514, 11.553], [8.03, 8.326, 7.688], [3.022, 5.306, 11.131], [1.516, 6.285, 6.27], [5.286, 2.262, 14.194], [0.866, 0.113, 11.459], [4.183, 9.732, 8.187], [6.012, 1.042, 12.054], [0.881, 2.665, 6.054], [4.234, 6.1, 6.132], [9.207, 8.777, 9.995], [0.446, 7.39, 14.617], [4.558, 9.606, 10.915], [3.554, 6.132, 9.854], [3.01, 3.944, 6.662], [10.464, 6.344, 6.811], [6.355, 4.455, 5.447], [4.367, 0.51, 7.225], [0.027, 1.826, 14.954], [10.392, 3.149, 10.497], [6.315, 6.525, 9.177], [2.219, 2.569, 6.973], [7.271, 3.165, 5.862], [0.376, 2.213, 9.294], [5.852, 8.078, 9.119], [9.401, 7.14, 5.804], [5.075, 1.674, 8.127], [7.586, 2.151, 19.135], [9.153, 10.112, 22.355], [3.848, 2.012, 19.205], [2.199, 1.955, 17.255], [5.652, 8.648, 20.961], [8.95, 6.157, 18.621], [2.153, 0.871, 20.775], [2.154, 3.397, 20.963], [7.403, 0.905, 22.73], [7.594, 9.358, 14.161], [1.818, 4.456, 18.017], [8.946, 7.054, 16.748], [7.402, 7.53, 21.251], [3.901, 6.156, 22.722], [1.577, 9.885, 15.175], [3.761, 3.4, 17.652], [2.153, 10.114, 22.356], [3.904, 8.964, 22.782], [9.151, 0.866, 20.772], [5.644, 0.768, 18.632], [0.414, 9.964, 18.066], [7.091, 5.008, 18.322], [5.079, 5.071, 13.145], [7.397, 7.365, 19.145], [6.303, 3.927, 14.207], [3.903, 0.906, 22.726], [2.153, 8.646, 20.964], [7.355, 10.261, 18.324], [5.654, 6.122, 20.77], [2.27, 6.37, 18.56], [3.903, 2.281, 21.255], [9.153, 3.392, 20.966], [5.653, 4.865, 22.351], [7.4, 3.716, 22.781], [3.901, 7.532, 21.253], [0.537, 3.187, 17.129], [7.402, 8.964, 22.778], [0.378, 8.58, 16.199], [3.986, 10.245, 18.046], [0.404, 3.713, 22.781], [4.148, 4.953, 18.744], [5.654, 10.115, 22.355], [9.154, 8.643, 20.963], [0.4, 6.154, 22.731], [9.183, 0.499, 18.719], [1.958, 7.63, 16.974], [9.156, 6.115, 20.77], [2.182, 0.57, 18.649], [2.147, 6.12, 20.772], [3.903, 3.715, 22.781], [0.378, 1.932, 19.103], [7.6, 3.301, 17.464], [0.402, 7.526, 21.256], [9.461, 4.335, 17.74], [5.558, 6.423, 18.579], [9.117, 9.86, 15.663], [0.403, 8.963, 22.782], [7.402, 6.157, 22.722], [2.771, 1.911, 14.79], [2.152, 4.864, 22.354], [7.402, 2.278, 21.256], [0.331, 6.951, 19.058], [3.856, 7.478, 19.211], [0.403, 2.278, 21.255], [5.653, 3.398, 20.96], [6.708, 8.063, 15.566], [5.661, 2.433, 17.391], [2.769, 3.942, 13.201], [5.655, 0.872, 20.774], [9.153, 4.863, 22.355], [0.401, 0.903, 22.726], [9.22, 1.738, 17.109], [9.99, 10.009, 12.05], [1.471, 0.908, 14.34], [7.843, 2.802, 15.422], [3.96, 4.034, 15.709], [7.143, 5.312, 15.521], [9.693, 3.084, 12.591], [4.126, 8.359, 15.496], [4.835, 6.777, 16.828], [1.321, 3.99, 15.462], [8.883, 1.22, 15.35], [8.194, 0.793, 13.799]]}, "structure_after_r2SCAN": {"cell_angstrom": [10.5, 10.5, 28.0], "elements": "O Si O O O O O O O O O O O Si Si Si O O Si Si O O O O Si Si O Si Si O Si O Si O O O O Si O Si Si O O O Si O O O O O Si O O O O O O O Si O Si O Si O O Si Si Si Si O O O O Hf O O O Hf O O O Hf O O Hf O O Hf Hf O O Hf O O O O Hf O O O O Hf Hf O Hf O Hf Hf O Hf O O O Hf O O Hf O O Hf O O O Hf Hf O Hf O O O O Hf Hf O O Hf O O O O O Hf O O O Ge O O O La La O O Ge O", "tags": "10011000111011110011001000001110011011000111110101101001111000011100110012112122211122112221111112212122222121121222112122112111221221122111222111111111111", "positions_angstrom": [[7.636, 9.03, 12.183], [8.002, 7.991, 6.103], [7.133, 3.147, 7.474], [7.892, 6.545, 9.567], [9.585, 5.217, 13.552], [8.863, 3.274, 5.566], [6.727, 7.056, 5.717], [1.797, 2.548, 8.553], [9.781, 7.385, 12.068], [5.712, 10.518, 14.444], [3.345, 7.794, 9.85], [3.029, 1.208, 6.639], [0.99, 1.38, 12.668], [5.122, 1.156, 13.438], [2.588, 3.728, 14.718], [7.545, 7.088, 15.579], [7.755, 9.486, 5.442], [6.931, 1.698, 5.218], [3.889, 4.542, 12.121], [3.555, 9.622, 12.178], [6.109, 5.636, 7.85], [7.339, 0.576, 7.578], [0.531, 0.832, 10.06], [2.779, 5.827, 8.455], [5.842, 5.8, 6.262], [6.678, 1.872, 8.345], [9.803, 2.257, 8.022], [6.895, 0.259, 6.019], [4.494, 8.887, 9.519], [8.295, 7.444, 14.152], [9.731, 6.802, 13.582], [10.271, 7.116, 8.234], [10.006, 3.238, 6.704], [3.781, 8.498, 13.28], [4.698, 3.364, 11.276], [5.298, 10.439, 6.021], [5.143, 5.867, 10.077], [6.167, 2.642, 11.317], [10.113, 4.796, 7.15], [2.876, 5.554, 6.855], [8.895, 7.682, 8.893], [6.9, 2.276, 9.905], [7.173, 3.574, 12.273], [3.68, 0.576, 12.964], [9.091, 8.765, 11.56], [2.051, 9.69, 11.546], [8.03, 8.326, 7.688], [2.952, 5.4, 11.101], [1.516, 6.285, 6.27], [5.188, 2.618, 14.099], [0.819, 0.2, 11.51], [4.183, 9.732, 8.187], [6.007, 1.228, 12.074], [0.881, 2.665, 6.054], [4.234, 6.1, 6.132], [9.194, 8.82, 9.962], [0.247, 7.538, 14.602], [4.582, 9.716, 10.9], [3.536, 6.195, 9.836], [3.01, 3.944, 6.662], [10.464, 6.344, 6.811], [6.355, 4.455, 5.447], [4.367, 0.51, 7.225], [-0.086, 2.027, 15.032], [10.41, 3.306, 10.428], [6.307, 6.546, 9.172], [2.219, 2.569, 6.973], [7.271, 3.165, 5.862], [0.365, 2.278, 9.29], [5.862, 8.105, 9.144], [9.401, 7.14, 5.804], [5.075, 1.674, 8.127], [7.352, 2.363, 19.083], [8.904, 10.295, 22.3], [3.598, 2.2, 19.153], [1.946, 2.16, 17.196], [5.403, 8.831, 20.907], [8.717, 6.344, 18.565], [1.903, 1.054, 20.72], [1.904, 3.58, 20.908], [7.154, 1.088, 22.676], [7.48, 9.614, 14.06], [1.585, 4.657, 17.905], [8.752, 7.31, 16.718], [7.152, 7.713, 21.197], [3.652, 6.339, 22.668], [1.413, 10.059, 15.193], [3.531, 3.596, 17.595], [1.904, 10.296, 22.302], [3.655, 9.147, 22.728], [8.902, 1.049, 20.717], [5.403, 0.98, 18.568], [0.178, 10.162, 18.025], [6.869, 5.202, 18.28], [5.015, 5.256, 13.048], [7.173, 7.56, 19.097], [6.336, 4.204, 14.061], [3.654, 1.089, 22.672], [1.904, 8.829, 20.909], [7.106, 10.476, 18.276], [5.404, 6.305, 20.715], [2.031, 6.549, 18.513], [3.653, 2.464, 21.201], [8.903, 3.574, 20.912], [5.404, 5.048, 22.297], [7.15, 3.899, 22.727], [3.652, 7.715, 21.198], [0.312, 3.403, 16.994], [7.152, 9.147, 22.723], [0.17, 8.74, 16.179], [3.756, 10.47, 17.938], [0.155, 3.896, 22.727], [3.912, 5.163, 18.657], [5.404, 10.298, 22.3], [8.905, 8.826, 20.909], [0.151, 6.337, 22.677], [8.943, 0.696, 18.665], [1.75, 7.822, 16.952], [8.907, 6.298, 20.716], [1.926, 0.788, 18.59], [1.898, 6.303, 20.718], [3.654, 3.898, 22.726], [0.144, 2.113, 19.058], [7.376, 3.502, 17.405], [0.153, 7.709, 21.202], [9.234, 4.542, 17.656], [5.342, 6.621, 18.542], [8.936, 10.082, 15.624], [0.154, 9.146, 22.728], [7.153, 6.34, 22.668], [2.672, 2.08, 14.788], [1.903, 5.047, 22.3], [7.152, 2.461, 21.202], [0.09, 7.149, 19.009], [3.612, 7.664, 19.157], [0.154, 2.461, 21.201], [5.403, 3.581, 20.906], [6.557, 8.367, 15.496], [5.434, 2.628, 17.337], [2.717, 4.047, 13.141], [5.406, 1.055, 20.72], [8.904, 5.046, 22.3], [0.151, 1.086, 22.672], [8.981, 1.944, 17.071], [10.009, 9.979, 12.094], [1.327, 1.097, 14.4], [7.681, 3.0, 15.352], [3.748, 4.269, 15.709], [6.976, 5.575, 15.489], [9.657, 3.26, 12.489], [4.019, 8.725, 15.575], [4.744, 7.05, 16.778], [1.157, 4.175, 15.329], [8.736, 1.428, 15.302], [8.229, 1.02, 13.671]]}, "run_times": ["melt and quench of 2 cells with the learned potential PET-MAD, 64 runs (155 atoms): 2,180 to 5,433 s each on 4 vCPUs (AMD EPYC, Intel Xeon).", "r²SCAN relaxation, 128 runs (155 atoms): 104 to 811 s each on 16 vCPUs (AMD EPYC, Intel Xeon).", "HSE06 single point, 4 runs (155 atoms): 494 to 588 s each on 16 vCPUs (AMD EPYC)."]}